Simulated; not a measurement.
{"series": "Binding of I⁻, to give Fe(III) with n × iodide, at a net charge of +3 − n", "what_changes": "the number of ligands, n", "about": "These values are gathered from the members' own records, and the series may have further members that aren't given here. A pair of members is compared in the methods that have both. The methods disagree on it if two put it in opposite orders, each by more than any stated margin, and it's otherwise too close to tell if one is within that margin. Signs are counted likewise. A percentage is null where the mean size is within the margin. Agreement between methods doesn't show that they're right.", "quantities": [{"quantity": "log₁₀ K of binding, with 12 outer waters", "methods_and_checks": ["Single points in def2-TZVPD and SMD water, with any CCSD(T) in a local approximation (DLPNO) and near its basis limit, on B3LYP-D4's structures and vibrations of the lowest forms that a learned potential proposed, at 25 °C. Any CCSD(T) has ωB97M-V's outer waters. All methods share their arrangements, which scatter by about 6 kJ/mol a solute, so small differences between members may be chance. Against 553 binding constants that were measured, or follow from measured constants, ωB97M-V's values with 12 outer waters were 2.5 powers of ten off on average (50% of their mean size), with a mean error of +1.8. The other methods' average misses were: PBE0-D3(BJ) 3.3, r²SCAN-D4 2.9, CCSD(T) 2.5 (on 131). Between like-charged cases that differ only in the ion or the ligand, the 2741 changes were off by 67% of their measured mean size, and 92% of the 1754 of a power of ten or more had the right sign. Within one oxidation state, the 2708 changes were off by 67% of their measured mean size, and 92% of the 1736 of a power of ten or more had the right sign. The check of ωB97M-V, whose marks were 2 powers of ten, 50% and 85%, was missed."], "members": [{"member": "n = 1", "note": "[Fe(H₂O)₆]³⁺ + I⁻ ⇌ [FeI(H₂O)₅]²⁺ + H₂O.", "ωB97M-V": -3.3, "PBE0-D3(BJ)": -1.6, "r²SCAN-D4": -0.7}, {"member": "n = 2", "note": "[FeI(H₂O)₅]²⁺ + I⁻ ⇌ [FeI₂(H₂O)₄]⁺ + H₂O.", "ωB97M-V": -4.8, "PBE0-D3(BJ)": -4.5, "r²SCAN-D4": -4.5}], "agreement": {"margin": 0.5, "all methods": {"on_each_member's_sign": {"agree": 2, "disagree": 0}, "on_each_pair's_order": {"agree": 1, "disagree": 0}}, "PBE0-D3(BJ) against ωB97M-V": {"on_each_member's_sign": {"agree": 2, "disagree": 0}, "on_each_pair's_order": {"agree": 1, "disagree": 0}, "mean_difference": 1.0, "mean_absolute_difference_as_percent_of_the_mean_size": 24.7, "mean_absolute_difference_in_changes_between_members_as_percent_of_their_mean_size": 93.3}, "r²SCAN-D4 against ωB97M-V": {"on_each_member's_sign": {"agree": 2, "disagree": 0}, "on_each_pair's_order": {"agree": 1, "disagree": 0}, "mean_difference": 1.45, "mean_absolute_difference_as_percent_of_the_mean_size": 35.8, "mean_absolute_difference_in_changes_between_members_as_percent_of_their_mean_size": 153.3}}}, {"quantity": "log₁₀ K of binding, with no outer waters", "methods_and_checks": ["Single points in def2-TZVPD and SMD water, with any CCSD(T) in a local approximation (DLPNO) and near its basis limit, on B3LYP-D4's structures and vibrations of the lowest forms that a learned potential proposed, at 25 °C. Each species' form was chosen by ωB97M-V, allowing for outer waters, and so needn't be its lowest without them, or in another method. Against 553 binding constants that were measured, or follow from measured constants, ωB97M-V's values with no outer waters were 9.3 powers of ten off on average (185% of their mean size), with a mean error of +9.3. The other methods' average misses were: PBE0-D3(BJ) 10.0, r²SCAN-D4 10.1, LC-ωPBE-D3(BJ) 10.4, CCSD(T) 9.1 (on 188). Between like-charged cases that differ only in the ion or the ligand, the 2741 changes were off by 121% of their measured mean size, and 93% of the 1754 of a power of ten or more had the right sign. Within one oxidation state, the 2708 changes were off by 120% of their measured mean size, and 93% of the 1736 of a power of ten or more had the right sign. The check of ωB97M-V, whose marks were 2 powers of ten, 50% and 85%, was missed."], "members": [{"member": "n = 1", "note": "[Fe(H₂O)₆]³⁺ + I⁻ ⇌ [FeI(H₂O)₅]²⁺ + H₂O.", "ωB97M-V": 6.7, "PBE0-D3(BJ)": 9.2, "r²SCAN-D4": 10.6, "LC-ωPBE-D3(BJ)": 8.0}, {"member": "n = 2", "note": "[FeI(H₂O)₅]²⁺ + I⁻ ⇌ [FeI₂(H₂O)₄]⁺ + H₂O.", "ωB97M-V": 5.7, "PBE0-D3(BJ)": 7.2, "r²SCAN-D4": 7.0, "LC-ωPBE-D3(BJ)": 7.3}], "agreement": {"margin": 0.5, "all methods": {"on_each_member's_sign": {"agree": 2, "disagree": 0}, "on_each_pair's_order": {"agree": 1, "disagree": 0}}, "PBE0-D3(BJ) against ωB97M-V": {"on_each_member's_sign": {"agree": 2, "disagree": 0}, "on_each_pair's_order": {"agree": 1, "disagree": 0}, "mean_difference": 2.0, "mean_absolute_difference_as_percent_of_the_mean_size": 32.3, "mean_absolute_difference_in_changes_between_members_as_percent_of_their_mean_size": 100.0}, "r²SCAN-D4 against ωB97M-V": {"on_each_member's_sign": {"agree": 2, "disagree": 0}, "on_each_pair's_order": {"agree": 1, "disagree": 0}, "mean_difference": 2.6, "mean_absolute_difference_as_percent_of_the_mean_size": 41.9, "mean_absolute_difference_in_changes_between_members_as_percent_of_their_mean_size": 260.0}, "LC-ωPBE-D3(BJ) against ωB97M-V": {"on_each_member's_sign": {"agree": 2, "disagree": 0}, "on_each_pair's_order": {"agree": 1, "disagree": 0}, "mean_difference": 1.45, "mean_absolute_difference_as_percent_of_the_mean_size": 23.4, "mean_absolute_difference_in_changes_between_members_as_percent_of_their_mean_size": 30.0}}}, {"quantity": "the product's shortest bond from the centre to that ligand, in Å", "methods_and_checks": ["B3LYP-D4 in C-PCM water, with no outer waters. Each species' form was chosen by ωB97M-V, allowing for outer waters, and so needn't be its lowest without them, or in another method."], "members": [{"member": "n = 1", "note": "In [FeI(H₂O)₅]²⁺.", "B3LYP-D4": 2.598}, {"member": "n = 2", "note": "In [FeI₂(H₂O)₄]⁺.", "B3LYP-D4": 2.63}]}]}